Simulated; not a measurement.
{"formula": "KCr(PO4)F", "space_group": "Pna2_1", "property": "refractive index and optical absorption", "method": {"name": "r²SCAN+U by independent particles, moved to HSE06's gap, without excitons, local fields, phonons or spin–orbit coupling", "program": "dft", "known_error": "We have no test on magnets, and in our tests on 54 other crystals with direct gaps over 1.2 eV, it missed the refractive index measured below the gap by 3% on average."}, "notes": ["In a magnet one shift for all transitions is crude, and those within an ion's own shell, which colour many such crystals, are missing.", "The onsets share the error of HSE06's gap. In our tests on 44 magnetic insulators of 3d metals, HSE06 missed the measured gap, mostly an edge of absorption, by 0.7 eV on average, and was usually too wide.", "Coordinates of k are in the reciprocal axes of the conventional cell.", "The remaining notes are on the crystal's structure and ground state.", "In our tests on oxides, the gap in r²SCAN with a U missed measured ones by 0.5 eV on average, and was about as often too wide as too narrow.", "r²SCAN+U can choose the wrong magnetic order, or give one to a crystal that really has none."], "caution": "The crystal's structure or ground state is in some doubt; see the notes after the results.", "values": {"refractive_index_at_long_wavelengths": 1.64, "electronic_permittivity": 2.7, "refractive_index_at_589_nm": 1.66, "refractive_index_at_589_nm_by_polarisation": {"along a": 1.66, "along b": 1.66, "along c": 1.67}, "birefringence_at_long_wavelengths": 0.008, "birefringence_at_589_nm": 0.01, "abbe_number": 46, "onset_of_direct_absorption_at_1_per_μm_eV": 4.75, "onset_above_band_gap_eV": 0.28, "onset_of_direct_absorption_at_10_per_μm_eV": 6.39, "direct_absorption_at_589_nm_per_μm": 0, "efficiency_of_an_ideal_solar_cell_0.5_μm_thick_by_direct_absorption_percent": 0.0}, "structure": {"cell": {"a": 12.74, "b": 6.339, "c": 10.546}, "sites": [["K", "4a", 0.1045, 0.1989, 0], ["K", "4a", 0.1197, 0.7755, 0.2548], ["Cr", "4a", 0.1149, 0.499, 0.5528], ["Cr", "4a", 0.2473, 0.752, 0.8043], ["P", "4a", 0.0003, 0.3286, 0.3028], ["P", "4a", 0.1826, 0.0023, 0.5526], ["O", "4a", 0.0104, 0.5331, 0.6829], ["O", "4a", 0.0144, 0.4838, 0.4143], ["O", "4a", 0.0955, 0.8135, 0.8229], ["O", "4a", 0.0989, 0.1909, 0.2862], ["O", "4a", 0.1121, 0.1927, 0.5792], ["O", "4a", 0.1126, 0.8095, 0.5238], ["O", "4a", 0.2437, 0.5396, 0.9382], ["O", "4a", 0.2438, 0.456, 0.1655], ["F", "4a", 0.2278, 0.5296, 0.6783], ["F", "4a", 0.2276, 0.4779, 0.4252]], "relaxed_in": "r²SCAN+U (U = 1 eV on Cr)", "starting_structure": "a measured one from the Crystallography Open Database"}, "ground_state": {"method": "r²SCAN+U", "program": "dft", "energy_above_hull_meV_per_atom": 0, "magnetic_order": "ferromagnetic", "kind_of_order_is_decided_in_this_method": false}, "notes_on_the_results": {"notes": ["Every transition is moved up by 1.59 eV, which makes the least direct gap 4.47 eV, as in HSE06. That is also its band gap, to within 0.02 eV.", "The transition across r²SCAN+U's least direct gap, at a point near k = (0, 0.2, 0), is forbidden or nearly so: its Kane energy 2|p|²/m is under 0.01 eV. The first transition at that point whose mean Kane energy is 1 eV or more lies 2.25 eV higher.", "The polarisations' onsets lie close together: their spread, from where one reaches 1 per μm to where all do, is 0.07 eV.", "Up to 11 eV, the mean ε₂, smoothed by 0.1 eV, has peaks of 0.52 at 5.9 eV, 1.8 at 7.4 eV, 1.7 at 8.2 eV and 1.5 at 10.1 eV.", "The remaining notes are on the crystal's structure and ground state.", "The magnetic order is undecided, since the lowest states are too close to rank with confidence.", "The gap depends on the order: in r²SCAN+U and on the same k-points, another state, with opposed spins and no net moment, has a gap that is 0.10 eV wider."]}, "run_times": {"this_property": ["HSE06 single point with band energies (64 atoms, 8 k-points, bands at 7 k-points, spin-polarised): 3.9 min on 32 vCPUs (AMD EPYC).", "r²SCAN+U single point with independent-particle optics (64 atoms, 54 k-points, 472 bands, k·p interpolation between the k-points, spin-polarised): 5.5 min on 16 vCPUs (AMD EPYC).", "r²SCAN+U single point with independent-particle optics (64 atoms, 54 k-points, 1 k-point for the optics, 138 empty bands, spin-polarised): 11 min on 16 vCPUs (Intel Xeon).", "Together these used 6.4 vCPU-hours."]}}